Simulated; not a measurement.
{"material": "β-Al₀.₅In₀.₂₅Ga₁.₂₅O₃/β-Al₁.₅In₀.₂₅Ga₀.₂₅O₃ on β-Al₀.₅In₀.₂₅Ga₁.₂₅O₃(010)", "family": "junctions of β-Ga₂O₃'s alloys", "design": {"substrate": "beta-Al0.5In0.25Ga1.25O3", "face": "010", "first": "beta-Al0.5In0.25Ga1.25O3", "second": "beta-Al1.5In0.25Ga0.25O3"}, "junction": "β-Al₀.₅In₀.₂₅Ga₁.₂₅O₃/β-Al₁.₅In₀.₂₅Ga₀.₂₅O₃ on β-Al₀.₅In₀.₂₅Ga₁.₂₅O₃(010)", "structure": "β-gallia", "substrate": "β-Al₀.₅In₀.₂₅Ga₁.₂₅O₃", "face": "(010)", "method": {"program": "dft", "version": "0.2.0 for most permittivities and relaxations of superlattices", "settings": "PAW at 520 eV. Each layer is relaxed in r²SCAN as a strained bulk crystal. Its band edges are those of a dielectric-dependent hybrid, which is PBE0 with its share of exact exchange set once to the inverse of the layer's electronic permittivity in r²SCAN. r²SCAN adds the shifts from a finer k-mesh and from spin–orbit coupling. The potentials at the atoms of an r²SCAN superlattice line up the two layers, whose middles are held while the interfaces relax, and the barriers are the mean of its two interfaces'."}, "check_against_measurements": {"summary": "The barrier for electrons was compared with 10 measured junctions of β-(Al,Ga)₂O₃ on β-Ga₂O₃ (Bhuiyan et al., 2020, 2021 and 2023; Wakabayashi et al., 2018), each a valence offset from photoemission plus measured gaps, with up to 52% Al, which was rounded to eighths. Its mean error was 0.07 eV in a value and 0.12 eV in a change between two junctions, but nine of the ten come from one laboratory and are uncertain by 0.15 to 0.2 eV, and four are on (100), which isn't offered here since its calculated value depends by up to 0.2 eV on where the alloy's cell is cut. The barrier for holes, on which the type of alignment rests, failed its check, and the face's effect, alloys with In or more Al, other substrates and the gaps are unchecked.", "properties": {"barrier for electrons": {"bar": "met", "least_change_taken_as_resolved": "0.2 eV"}}, "failed": {"barrier for holes": "an error in a change of 0.133 eV, against a bar of 0.06 and 0.125 for predicting no change"}}, "warnings": "An alloy is one small ordered cell, the interfaces are undoped, and the atoms don't vibrate. Whether a layer could be grown, or would relax its strain, separate or take another structure, is untested.", "definitions": "The barrier for electrons is the second layer's conduction edge less the first's, and that for holes is the first's valence edge less the second's. Of the four methods, the last is the result, and the only one that the check against measurements speaks of. The substrate only sets the lattice in the plane. Strain is positive under tension, against a lattice that in an alloy is interpolated linearly between calculated ones.", "barriers_from_the_first_layer_into_the_second_eV": {"r²SCAN": {"electrons": 0.659, "holes": 0.004}, "HSE06": {"electrons": 0.601, "holes": 0.04}, "dielectric-dependent hybrid": {"electrons": 0.72, "holes": 0.269}, "that hybrid with spin–orbit coupling": {"electrons": 0.72, "holes": 0.269}}, "calculated_alignment": "straddling (type I)", "layers": [{"material": "β-Al₀.₅In₀.₂₅Ga₁.₂₅O₃", "is_an_ordered_model_of_an_alloy": true, "strains_along_the_cell_vectors_in_the_plane_percent": [0.0, 0.0], "principal_strains_in_the_plane_percent": [0.0, 0.0], "strain_along_the_growth_percent": -0.26, "mean_bonds_A": {"In–O": 2.133, "Ga–O": 1.997, "Al–O": 1.956, "Ga–O in tetrahedra": 1.845}, "electronic_permittivity_r2scan": 3.59, "share_of_exact_exchange": 0.278, "orbitals_of_the_edges_r2scan": {"valence": {"O 2p": 0.983, "Ga 3d": 0.01}, "conduction": {"O 2s": 0.294, "O 2p": 0.065, "In 5s": 0.135, "Ga 4s": 0.416, "Ga 4p": 0.007, "Al 3s": 0.076}}, "gap_eV": {"r²SCAN": 3.026, "HSE06": 4.128, "dielectric-dependent hybrid": 5.133, "that hybrid with spin–orbit coupling": 5.135}, "structure_before_relaxing_A": {"symbols": ["O", "O", "O", "O", "O", "O", "O", "O", "O", "O", "O", "O", "In", "Ga", "Al", "Al", "Ga", "Ga", "Ga", "Ga"], "cell": [[5.814, 0.0, 0.0], [-2.852713, 11.989287, 0.0], [0.0, 0.0, 3.054]], "positions": [[0.168842, 1.978232, 0.0], [2.779763, 2.074147, 0.0], [0.079252, 5.946686, 0.0], [2.882035, 6.042601, 0.0], [0.181524, 9.91514, 0.0], [2.792444, 10.011055, 0.0], [4.308391, 0.047957, 1.527], [1.607881, 3.920497, 1.527], [4.218801, 4.016411, 1.527], [-1.257514, 7.972876, 1.527], [1.353406, 8.06879, 1.527], [-1.347104, 11.94133, 1.527], [3.018482, 4.076358, 0.0], [-0.057195, 7.912929, 0.0], [1.369162, 1.918286, 1.527], [1.592125, 10.071001, 1.527], [4.365386, 1.079036, 0.0], [-1.404099, 10.910251, 0.0], [0.022258, 4.915608, 1.527], [2.939029, 7.073679, 1.527]]}, "structure_after_relaxing_A": {"symbols": ["O", "O", "O", "O", "O", "O", "O", "O", "O", "O", "O", "O", "In", "Ga", "Al", "Al", "Ga", "Ga", "Ga", "Ga"], "cell": [[5.814, 0.0, 0.0], [-2.852713, 11.989287, 0.0], [0.0, 0.0, 3.045912]], "positions": [[0.172324, 1.80546, 0.0], [2.689821, 1.903911, 0.0], [0.147799, 6.020946, 0.0], [2.925461, 6.211402, 0.0], [0.210551, 9.965958, 0.0], [2.737432, 10.048423, 0.0], [4.296041, -0.041287, 1.522956], [1.470456, 3.772472, 1.522956], [4.379164, 3.9762, 1.522956], [-1.200866, 8.04563, 1.522956], [1.384068, 8.200569, 1.522956], [-1.391651, 11.920697, 1.522956], [2.981441, 4.074478, 0.0], [-0.000497, 7.982445, 0.0], [1.304822, 1.783593, 1.522956], [1.573304, 10.115586, 1.522956], [4.331467, 0.992159, 0.0], [-1.431858, 10.891404, 0.0], [0.059233, 4.983225, 1.522956], [2.974358, 7.239599, 1.522956]]}}, {"material": "β-Al₁.₅In₀.₂₅Ga₀.₂₅O₃", "is_an_ordered_model_of_an_alloy": true, "strains_along_the_cell_vectors_in_the_plane_percent": [1.66, 1.84], "principal_strains_in_the_plane_percent": [1.63, 1.92], "strain_along_the_growth_percent": -0.8, "mean_bonds_A": {"In–O": 2.145, "Al–O": 1.963, "Al–O in tetrahedra": 1.79, "Ga–O in tetrahedra": 1.835}, "electronic_permittivity_r2scan": 3.22, "share_of_exact_exchange": 0.31, "orbitals_of_the_edges_r2scan": {"valence": {"O 2p": 0.979, "Al 3p": 0.013}, "conduction": {"O 2s": 0.269, "O 2p": 0.119, "In 5s": 0.231, "Al 3s": 0.193, "Al 3p": 0.021, "Ga 4s": 0.153, "Ga 4p": 0.011}}, "gap_eV": {"r²SCAN": 3.689, "HSE06": 4.769, "dielectric-dependent hybrid": 6.123, "that hybrid with spin–orbit coupling": 6.124}, "structure_before_relaxing_A": {"symbols": ["O", "O", "O", "O", "O", "O", "O", "O", "O", "O", "O", "O", "In", "Al", "Al", "Al", "Al", "Al", "Ga", "Al"], "cell": [[5.814, 0.0, 0.0], [-2.852713, 11.989287, 0.0], [0.0, 0.0, 2.957574]], "positions": [[0.168842, 1.978232, 0.0], [2.779763, 2.074147, 0.0], [0.079252, 5.946686, 0.0], [2.882035, 6.042601, 0.0], [0.181524, 9.91514, 0.0], [2.792444, 10.011055, 0.0], [4.308391, 0.047957, 1.478787], [1.607881, 3.920497, 1.478787], [4.218801, 4.016411, 1.478787], [-1.257514, 7.972876, 1.478787], [1.353406, 8.06879, 1.478787], [-1.347104, 11.94133, 1.478787], [3.018482, 4.076358, 0.0], [-0.057195, 7.912929, 0.0], [1.369162, 1.918286, 1.478787], [1.592125, 10.071001, 1.478787], [4.365386, 1.079036, 0.0], [-1.404099, 10.910251, 0.0], [0.022258, 4.915608, 1.478787], [2.939029, 7.073679, 1.478787]]}, "structure_after_relaxing_A": {"symbols": ["O", "O", "O", "O", "O", "O", "O", "O", "O", "O", "O", "O", "In", "Al", "Al", "Al", "Al", "Al", "Ga", "Al"], "cell": [[5.814, 0.0, 0.0], [-2.852713, 11.989287, 0.0], [0.0, 0.0, 2.965048]], "positions": [[0.138767, 1.711695, -0.0], [2.729639, 1.869361, -0.0], [0.167713, 6.106875, 0.0], [2.936871, 6.311766, 0.0], [0.15331, 9.928346, 0.0], [2.763795, 10.088976, 0.0], [4.273161, -0.001025, 1.482524], [1.442442, 3.77758, 1.482524], [4.38604, 4.012624, 1.482524], [-1.187269, 7.999371, 1.482524], [1.401351, 8.185112, 1.482524], [-1.376902, 11.814998, 1.482524], [2.957217, 4.117199, 0.0], [0.00761, 8.000784, 0.0], [1.316666, 1.711246, 1.482524], [1.56047, 10.120772, 1.482524], [4.324014, 0.968034, -0.0], [-1.431729, 10.856087, -0.0], [0.057888, 5.033171, 1.482524], [2.991814, 7.279901, 1.482524]]}}], "superlattice": {"thicknesses_A": {"β-Al₀.₅In₀.₂₅Ga₁.₂₅O₃": 10.7, "β-Al₁.₅In₀.₂₅Ga₀.₂₅O₃": 10.4}, "atoms_held": [2, 5, 9, 12, 16, 19, 22, 25, 29, 32, 36, 39, 44, 47, 50, 53, 58, 61, 64, 67, 71, 74, 78, 81, 85, 88, 93, 96, 100, 103, 107, 110, 113, 116, 121, 124, 127, 130, 135, 138], "structure_before_relaxing_A": {"symbols": ["O", "O", "O", "O", "O", "O", "O", "O", "O", "O", "O", "O", "O", "O", "O", "O", "O", "O", "O", "O", "O", "O", "O", "O", "O", "O", "O", "O", "O", "O", "O", "O", "O", "O", "O", "O", "O", "O", "O", "O", "O", "O", "In", "In", "In", "In", "Ga", "Ga", "Ga", "Al", "Al", "Al", "Al", "Al", "Al", "Al", "Ga", "Ga", "Ga", "Ga", "Ga", "Ga", "Ga", "Ga", "Ga", "Ga", "Ga", "Ga", "Ga", "Ga", "O", "O", "O", "O", "O", "O", "O", "O", "O", "O", "O", "O", "O", "O", "O", "O", "O", "O", "O", "O", "O", "O", "O", "O", "O", "O", "O", "O", "O", "O", "O", "O", "O", "O", "O", "O", "O", "O", "O", "O", "O", "O", "In", "In", "In", "Al", "Al", "Al", "Al", "Al", "Al", "Al", "Al", "Al", "Al", "Al", "Al", "Al", "Al", "Al", "Al", "Al", "Al", "Ga", "Ga", "Ga", "Ga", "Al", "Al", "Al"], "cell": [[5.814, 0.0, 0.0], [-2.852713, 11.989287, 0.0], [0.0, 0.0, 21.03836]], "positions": [[0.172324, 1.80546, 0.0], [0.172324, 1.80546, 3.045912], [0.172324, 1.80546, 6.091824], [0.172324, 1.80546, 9.137736], [2.689821, 1.903911, 3.045912], [2.689821, 1.903911, 6.091824], [2.689821, 1.903911, 9.137736], [0.147799, 6.020946, 0.0], [0.147799, 6.020946, 3.045912], [0.147799, 6.020946, 6.091824], [0.147799, 6.020946, 9.137736], [2.925461, 6.211402, 3.045912], [2.925461, 6.211402, 6.091824], [2.925461, 6.211402, 9.137736], [0.210551, 9.965958, 0.0], [0.210551, 9.965958, 3.045912], [0.210551, 9.965958, 6.091824], [0.210551, 9.965958, 9.137736], [2.737432, 10.048423, 3.045912], [2.737432, 10.048423, 6.091824], [2.737432, 10.048423, 9.137736], [1.443328, 11.948, 1.522956], [1.443328, 11.948, 4.568868], [1.443328, 11.948, 7.61478], [1.470456, 3.772472, 1.522956], [1.470456, 3.772472, 4.568868], [1.470456, 3.772472, 7.61478], [1.470456, 3.772472, 10.660692], [4.379164, 3.9762, 1.522956], [4.379164, 3.9762, 4.568868], [4.379164, 3.9762, 7.61478], [-1.200866, 8.04563, 1.522956], [-1.200866, 8.04563, 4.568868], [-1.200866, 8.04563, 7.61478], [-1.200866, 8.04563, 10.660692], [1.384068, 8.200569, 1.522956], [1.384068, 8.200569, 4.568868], [1.384068, 8.200569, 7.61478], [-1.391651, 11.920697, 1.522956], [-1.391651, 11.920697, 4.568868], [-1.391651, 11.920697, 7.61478], [-1.391651, 11.920697, 10.660692], [2.981441, 4.074478, 0.0], [2.981441, 4.074478, 3.045912], [2.981441, 4.074478, 6.091824], [2.981441, 4.074478, 9.137736], [-0.000497, 7.982445, 3.045912], [-0.000497, 7.982445, 6.091824], [-0.000497, 7.982445, 9.137736], [1.304822, 1.783593, 1.522956], [1.304822, 1.783593, 4.568868], [1.304822, 1.783593, 7.61478], [1.573304, 10.115586, 1.522956], [1.573304, 10.115586, 4.568868], [1.573304, 10.115586, 7.61478], [1.573304, 10.115586, 10.660692], [4.331467, 0.992159, 0.0], [4.331467, 0.992159, 3.045912], [4.331467, 0.992159, 6.091824], [4.331467, 0.992159, 9.137736], [-1.431858, 10.891404, 3.045912], [-1.431858, 10.891404, 6.091824], [-1.431858, 10.891404, 9.137736], [0.059233, 4.983225, 1.522956], [0.059233, 4.983225, 4.568868], [0.059233, 4.983225, 7.61478], [2.974358, 7.239599, 1.522956], [2.974358, 7.239599, 4.568868], [2.974358, 7.239599, 7.61478], [2.974358, 7.239599, 10.660692], [0.138767, 1.711695, 12.143216], [0.138767, 1.711695, 15.108264], [0.138767, 1.711695, 18.073312], [2.729639, 1.869361, 12.143216], [2.729639, 1.869361, 15.108264], [2.729639, 1.869361, 18.073312], [2.729639, 1.869361, 0.0], [0.167713, 6.106875, 12.143216], [0.167713, 6.106875, 15.108264], [0.167713, 6.106875, 18.073312], [2.936871, 6.311766, 12.143216], [2.936871, 6.311766, 15.108264], [2.936871, 6.311766, 18.073312], [2.936871, 6.311766, 0.0], [0.15331, 9.928346, 12.143216], [0.15331, 9.928346, 15.108264], [0.15331, 9.928346, 18.073312], [2.763795, 10.088976, 12.143216], [2.763795, 10.088976, 15.108264], [2.763795, 10.088976, 18.073312], [2.763795, 10.088976, 0.0], [1.420448, 11.988262, 10.660692], [1.420448, 11.988262, 13.62574], [1.420448, 11.988262, 16.590788], [1.420448, 11.988262, 19.555836], [1.442442, 3.77758, 13.62574], [1.442442, 3.77758, 16.590788], [1.442442, 3.77758, 19.555836], [4.38604, 4.012624, 10.660692], [4.38604, 4.012624, 13.62574], [4.38604, 4.012624, 16.590788], [4.38604, 4.012624, 19.555836], [-1.187269, 7.999371, 13.62574], [-1.187269, 7.999371, 16.590788], [-1.187269, 7.999371, 19.555836], [1.401351, 8.185112, 10.660692], [1.401351, 8.185112, 13.62574], [1.401351, 8.185112, 16.590788], [1.401351, 8.185112, 19.555836], [-1.376902, 11.814998, 13.62574], [-1.376902, 11.814998, 16.590788], [-1.376902, 11.814998, 19.555836], [2.957217, 4.117199, 12.143216], [2.957217, 4.117199, 15.108264], [2.957217, 4.117199, 18.073312], [0.00761, 8.000784, 12.143216], [0.00761, 8.000784, 15.108264], [0.00761, 8.000784, 18.073312], [0.00761, 8.000784, 0.0], [1.316666, 1.711246, 10.660692], [1.316666, 1.711246, 13.62574], [1.316666, 1.711246, 16.590788], [1.316666, 1.711246, 19.555836], [1.56047, 10.120772, 13.62574], [1.56047, 10.120772, 16.590788], [1.56047, 10.120772, 19.555836], [4.324014, 0.968034, 12.143216], [4.324014, 0.968034, 15.108264], [4.324014, 0.968034, 18.073312], [-1.431729, 10.856087, 12.143216], [-1.431729, 10.856087, 15.108264], [-1.431729, 10.856087, 18.073312], [-1.431729, 10.856087, 0.0], [0.057888, 5.033171, 10.660692], [0.057888, 5.033171, 13.62574], [0.057888, 5.033171, 16.590788], [0.057888, 5.033171, 19.555836], [2.991814, 7.279901, 13.62574], [2.991814, 7.279901, 16.590788], [2.991814, 7.279901, 19.555836]]}, "structure_after_relaxing_A": {"symbols": ["O", "O", "O", "O", "O", "O", "O", "O", "O", "O", "O", "O", "O", "O", "O", "O", "O", "O", "O", "O", "O", "O", "O", "O", "O", "O", "O", "O", "O", "O", "O", "O", "O", "O", "O", "O", "O", "O", "O", "O", "O", "O", "In", "In", "In", "In", "Ga", "Ga", "Ga", "Al", "Al", "Al", "Al", "Al", "Al", "Al", "Ga", "Ga", "Ga", "Ga", "Ga", "Ga", "Ga", "Ga", "Ga", "Ga", "Ga", "Ga", "Ga", "Ga", "O", "O", "O", "O", "O", "O", "O", "O", "O", "O", "O", "O", "O", "O", "O", "O", "O", "O", "O", "O", "O", "O", "O", "O", "O", "O", "O", "O", "O", "O", "O", "O", "O", "O", "O", "O", "O", "O", "O", "O", "O", "O", "In", "In", "In", "Al", "Al", "Al", "Al", "Al", "Al", "Al", "Al", "Al", "Al", "Al", "Al", "Al", "Al", "Al", "Al", "Al", "Al", "Ga", "Ga", "Ga", "Ga", "Al", "Al", "Al"], "cell": [[5.814, 0.0, 0.0], [-2.852713, 11.989287, 0.0], [0.0, 0.0, 21.03836]], "positions": [[0.175593, 1.782576, 0.021218], [0.179476, 1.786081, 3.04136], [0.172324, 1.80546, 6.091824], [0.176609, 1.777647, 9.135829], [2.688534, 1.902699, 3.038651], [2.689821, 1.903911, 6.091824], [2.685536, 1.894725, 9.134189], [0.158475, 6.100988, 0.045337], [0.153481, 6.036714, 3.062612], [0.147799, 6.020946, 6.091824], [0.155781, 6.033921, 9.111561], [2.931964, 6.233683, 3.024415], [2.925461, 6.211402, 6.091824], [2.930749, 6.223883, 9.150567], [0.150374, 9.939362, 0.006188], [0.2104, 9.962989, 3.047649], [0.210551, 9.965958, 6.091824], [0.213407, 9.968466, 9.134462], [2.738878, 10.044735, 3.046894], [2.737432, 10.048423, 6.091824], [2.732136, 10.052119, 9.132742], [1.428341, 11.941025, 1.53047], [1.443328, 11.948, 4.568868], [1.441059, 11.946469, 7.614047], [1.460774, 3.789827, 1.537465], [1.470456, 3.772472, 4.568868], [1.465666, 3.768333, 7.61017], [1.45918, 3.771685, 10.642753], [4.380834, 4.005947, 1.533225], [4.379164, 3.9762, 4.568868], [4.378366, 3.970394, 7.61188], [-1.171402, 8.039253, 1.47049], [-1.200866, 8.04563, 4.568868], [-1.203368, 8.052914, 7.617931], [-1.174724, 8.041213, 10.697403], [1.372181, 8.207211, 1.472406], [1.384068, 8.200569, 4.568868], [1.383064, 8.201733, 7.615531], [-1.38586, 11.874852, 1.475028], [-1.391651, 11.920697, 4.568868], [-1.389039, 11.916059, 7.615713], [-1.38317, 11.868381, 10.693688], [2.965624, 4.108716, 0.029969], [2.976973, 4.088487, 3.04956], [2.981441, 4.074478, 6.091824], [2.972498, 4.077627, 9.125429], [-0.010246, 7.988728, 3.030708], [-0.000497, 7.982445, 6.091824], [-0.005313, 7.98716, 9.147698], [1.316966, 1.759545, 1.525721], [1.304822, 1.783593, 4.568868], [1.305412, 1.777025, 7.613671], [1.574468, 10.110633, 1.524383], [1.573304, 10.115586, 4.568868], [1.570698, 10.113074, 7.608699], [1.568158, 10.123577, 10.648428], [4.327723, 0.98786, 0.011772], [4.330275, 0.990296, 3.046899], [4.331467, 0.992159, 6.091824], [4.327468, 0.98125, 9.142442], [-1.432067, 10.89593, 3.037003], [-1.431858, 10.891404, 6.091824], [-1.433636, 10.887435, 9.138335], [0.05943, 5.01802, 1.532613], [0.059233, 4.983225, 4.568868], [0.055625, 4.981399, 7.606298], [2.983807, 7.261695, 1.493842], [2.974358, 7.239599, 4.568868], [2.973278, 7.242333, 7.618481], [2.982542, 7.258352, 10.674373], [0.134636, 1.737526, 12.140631], [0.138767, 1.711695, 15.108264], [0.139393, 1.72019, 18.075496], [2.736557, 1.872467, 12.137981], [2.729639, 1.869361, 15.108264], [2.731331, 1.874593, 18.081211], [2.68619, 1.907404, 0.023934], [0.158058, 6.098345, 12.116973], [0.167713, 6.106875, 15.108264], [0.165183, 6.104104, 18.083951], [2.929947, 6.248348, 12.212695], [2.936871, 6.311766, 15.108264], [2.936993, 6.31324, 18.065395], [2.930382, 6.261737, -0.054058], [0.153772, 9.939388, 12.152964], [0.15331, 9.928346, 15.108264], [0.149908, 9.922362, 18.075565], [2.770595, 10.086696, 12.136737], [2.763795, 10.088976, 15.108264], [2.769835, 10.077402, 18.077735], [2.767972, 10.096375, 0.026114], [1.432678, 11.967983, 10.690832], [1.425402, 11.992077, 13.625956], [1.420448, 11.988262, 16.590788], [1.421188, 11.961353, 19.513104], [1.447984, 3.773476, 13.621304], [1.442442, 3.77758, 16.590788], [1.450224, 3.790627, 19.563135], [4.387372, 3.995912, 10.630092], [4.397172, 4.003787, 13.631235], [4.38604, 4.012624, 16.590788], [4.390118, 4.011048, 19.571727], [-1.185166, 7.997961, 13.629311], [-1.187269, 7.999371, 16.590788], [-1.183069, 7.992383, 19.560285], [1.371469, 8.206145, 10.694616], [1.402586, 8.184882, 13.623143], [1.401351, 8.185112, 16.590788], [1.40491, 8.183849, 19.568958], [-1.380879, 11.822062, 13.628556], [-1.376902, 11.814998, 16.590788], [-1.384847, 11.828872, 19.566147], [2.97765, 4.086826, 12.134329], [2.957217, 4.117199, 15.108264], [2.962589, 4.123198, 18.082961], [0.018205, 8.005564, 12.16515], [0.00761, 8.000784, 15.108264], [0.003873, 7.999654, 18.070264], [0.014414, 8.007527, -0.006383], [1.309327, 1.747248, 10.652901], [1.312774, 1.719784, 13.627253], [1.316666, 1.711246, 16.590788], [1.318742, 1.731638, 19.556293], [1.561863, 10.127181, 13.619534], [1.56047, 10.120772, 16.590788], [1.56577, 10.11365, 19.568645], [4.329854, 0.976551, 12.147971], [4.324014, 0.968034, 15.108264], [4.325578, 0.97714, 18.064364], [-1.429256, 10.863086, 12.14497], [-1.431729, 10.856087, 15.108264], [-1.430832, 10.861289, 18.0821], [-1.429144, 10.871534, 0.017101], [0.064219, 5.009113, 10.635461], [0.064911, 5.033564, 13.6155], [0.057888, 5.033171, 16.590788], [0.059976, 5.039036, 19.580853], [2.994354, 7.280377, 13.64077], [2.991814, 7.279901, 16.590788], [2.995557, 7.278757, 19.543352]]}}, "run_times": ["r²SCAN relaxation of a strained layer in the DFT code, 2 runs (20 atoms): 45 to 69 s each on 16 vCPUs (Intel Xeon).", "r²SCAN bands and permittivity of a strained layer in the DFT code, 2 runs (20 atoms): 84 to 126 s each on 16 vCPUs (AMD EPYC).", "r²SCAN, HSE06, dielectric-dependent hybrid and spin–orbit levels of a strained layer in the DFT code, 2 runs (20 atoms): 100 to 173 s each on 16 vCPUs (AMD EPYC, Intel Xeon).", "r²SCAN relaxation of the superlattice (140 atoms): 88 s on 16 vCPUs (AMD EPYC)."]}